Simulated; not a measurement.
{"fragment": "Ti(N(CH3)2)(NH2)Cp", "formula": "TiC7H13N2", "abbreviations": {"Cp": "cyclopentadienyl, C5H5"}, "face": "TiN(100)", "about": "Part of a network of reactions for the thermal atomic layer deposition of TiN on itself. The slab was cut from the crystal at rev-vdW-DF2's lattice (a = 4.230 Å), and is 6.4 Å thick, with its lowest 50% of atoms held and N and Ti outermost. In rev-vdW-DF2 it had the lowest surface energy of 6 endings with the film's own formula, of 6 low-index faces that aren't polar, each in its smallest cell. In rev-vdW-DF2's tests of this slab with Cl, CO and an adatom, a finer k-mesh than the energies' moved an energy of adsorption by up to 0.03 eV (1.4%), a wider cell (where the site was the same) by 0.010 eV (0.5%), and more held layers by 0.12 eV (6.2%), where the percentages are of those energies' mean size. Its low work function can bring the program's warning of density in the vacuum, but 7.5 Å more vacuum moved the energies of NH₃, NH₂ and Br by under 0.001 eV (0.1% of their binding). Vibrations are taken on a rigid slab, so by the reduced mass the stretch of a bond to one of its N, other than H's, can be a quarter or more too low.", "method": "Plane-wave PAW DFT. rev-vdW-DF2 made the structures and vibrations, from starts that learned potentials proposed, and r²SCAN+rVV10, optB88-vdW and RPBE are single points on those structures. optB88-vdW is close kin to rev-vdW-DF2, so their agreement shows little, and RPBE has no dispersion, so it binds large fragments too weakly. A star marks what is adsorbed. Each fragment is alone in its cell on a clean face, where a film that grows is crowded and rough. Energies are electronic, with no zero-point energy unless they say so. The slab is Ti60N60, with its lowest 60 atoms held, in a cell of 1.34 nm² by 25 Å, with a dipole correction. Its k-mesh is 2×2 shifted for structures and 2×2 shifted for energies, which are extrapolated from a Gaussian smearing of 0.2 eV. Each energy had a search for lower electronic states. rev-vdW-DF2's also tested for a magnet, and the other methods have spin only where it found one. Free molecules and solids were relaxed in rev-vdW-DF2 too, in cells and meshes of their own, and each method has one cutoff for them and the slab. Atoms count as bonded within 1.22 times the sum of their covalent radii plus 0.1 Å, and hollows of different stacking aren't told apart. Wavenumbers are with the slab held still, so by the reduced mass the stretch of a bond to one of its atoms is too low, by up to about half where that atom is much the lighter.", "search": "The learned potential PET-MAD relaxed 112 starts, which were made by docking it at random sites. It then tried 96 changes to the lowest. Another learned potential relaxed 144 more starts. DFT relaxed 2 of the proposed structures.", "known_errors": ["Against 9 binding energies of H, O and small molecules on Ru, Rh and Ir, derived from measurements, the mean absolute error was 0.33 eV (29% of the mean size) in rev-vdW-DF2, 0.49 (43%) in r²SCAN+rVV10, 0.33 (29%) in optB88-vdW and 0.29 (25%) in RPBE. In rev-vdW-DF2, all of them were too strong. RPBE's error is mostly that of NH₃ and two alkanes, which it binds too weakly or not at all. In rev-vdW-DF2, 7 differences between them of over 0.2 eV (0.61 on average) were 25% off, and 100% had the right sign. So rev-vdW-DF2 missed our pass mark (0.2 eV and 25%, with differences under 50% off and 85% right in sign). Trends between faces are barely tested. No measured case had a halogen, a precursor or a large ligand, or was on Mo or a compound.", "In all 26 whole reactions that were checked against tabulated enthalpies (of metal halides, carbonyls and RuO₄), all four methods put the way from the gaseous precursor to the film too far uphill, by a mean 1.6 to 1.9 eV a molecule (47% to 57% of the mean size). Their spread doesn't show this error, and how it's shared among the steps is unknown.", "A random 75 early fragments were searched again, about three times as hard and from another seed. In rev-vdW-DF2 that found a state over 0.1 eV lower (3% of a mean formation energy) in 6 of them, by at most 0.8 eV. The larger ones among them had had about 50 to 65 starts on PET-MAD, where later ones have 112."], "first_starts_that_became_something_else_on_PET-MAD": {"TiH(cyclo[CCHCHCHCH])(N(CH3)2)(NH2)*": 2}, "formation_energy_eV": {"reaction": "Ti(solid) + 7 CH4(g) + 2 NH3(g) → Ti(N(CH3)2)(NH2)(Cp)* + 10.5 H2(g)", "rev-vdW-DF2": 3.43, "r²SCAN+rVV10": 3.94, "optB88-vdW": 3.07, "RPBE": 6.82, "range": "3.75 eV, 87% of their mean size (0.87 eV without RPBE)", "signs": "agree"}, "in_rev-vdW-DF2": {"bonded": "Ti to 1 N and 4 Ti; N to 1 Ti (×2)", "bonds_to_the_slab_Å": {"Ti1–N(s)": [2.02], "Ti1–Ti(s)": [2.9, 2.94, 3.16, 3.19], "N6–Ti(s)": [2.21], "N21–Ti(s)": [2.14]}, "own_bonds_Å": {"Ti1–N6": 2.12, "C2–N6": 1.47, "N6–C7": 1.47, "Ti1–C11": 2.36, "Ti1–C13": 2.4, "C11–C13": 1.42, "Ti1–C15": 2.43, "C13–C15": 1.42, "Ti1–C17": 2.4, "C15–C17": 1.42, "Ti1–C19": 2.37, "C11–C19": 1.44, "C17–C19": 1.42, "Ti1–N21": 2.08}, "bader_charge_e": -0.15, "bader_charges_e": {"Ti1": 1.64, "C2": 0.32, "N6": -1.15, "C7": 0.3, "C11": -0.2, "C13": -0.13, "C15": -0.13, "C17": -0.12, "C19": -0.21, "N21": -1.24}, "work_function_eV": {"clean": 3.18, "with_it": 2.85}, "d_band_centre_of_the_bonded_atoms_when_clean_eV": 0.79, "largest_move_of_a_slab_atom_Å": 0.17, "wavenumbers_cm-1": "50 77 83 89 108 144 174 182 199 222 251 263 286 313 334 356 367 395 429 482 497 504 578 593 598 667 768 772 788 822 825 873 887 912 977 995 1017 1038 1047 1059 1094 1108 1112 1198 1231 1342 1358 1363 1389 1413 1418 1418 1431 1445 1456 1496 2802 2831 2874 2877 3020 3023 3082 3109 3123 3138 3158 3361 3433", "structure_Å": "Ti1 0.00 0.00 2.09; C2 2.53 1.70 2.77; H3 2.52 1.72 3.88; H4 3.11 2.60 2.45; H5 3.06 0.81 2.42; N6 1.17 1.76 2.22; C7 0.53 2.94 2.82; H8 -0.46 3.12 2.39; H9 1.15 3.84 2.64; H10 0.43 2.83 3.92; C11 1.07 -1.95 2.89; H12 1.85 -2.49 2.35; C13 1.27 -0.97 3.89; H14 2.24 -0.56 4.18; C15 0.02 -0.62 4.44; H16 -0.16 0.13 5.21; C17 -0.97 -1.40 3.79; H18 -2.04 -1.36 3.99; C19 -0.34 -2.22 2.83; H20 -0.82 -3.02 2.26; N21 -1.86 0.92 2.14; H22 -2.65 0.36 2.49; H23 -1.92 1.82 2.62; Ti(s) -1.84 0.95 0.01; Ti(s) 1.10 1.68 0.01; Ti(s) -1.12 -2.02 -0.11; Ti(s) 1.87 -1.28 -0.11; N(s) 0.01 -0.17 0.08"}, "run_times": ["a search for a fragment's poses with the learned potential PET-MAD (143 atoms): 1,071 s on 16 vCPUs (AMD EPYC).", "relaxations with a learned potential, and not DFT (143 atoms): 37 s on one shared H100.", "rev-vdW-DF2 relaxation of a slab, 3 runs (120 to 143 atoms): 53 to 982 s each on 16 vCPUs (AMD EPYC).", "rev-vdW-DF2 single point on a slab, with a search for lower electronic states, 3 runs (120 to 143 atoms): 85 to 1,563 s each on 16 vCPUs (AMD EPYC, Intel Xeon).", "r²SCAN+rVV10 single point on a slab, with a search for lower electronic states, 2 runs (120 to 143 atoms): 297 to 413 s each on 16 vCPUs (Intel Xeon).", "optB88-vdW single point on a slab, with a search for lower electronic states, 2 runs (120 to 143 atoms): 63 to 74 s each on 16 vCPUs (AMD EPYC).", "RPBE single point on a slab, with a search for lower electronic states, 2 runs (120 to 143 atoms): 45 to 76 s each on 16 vCPUs (Intel Xeon).", "rev-vdW-DF2 force constants of an adsorbate by finite differences in the DFT code, 4 runs (143 atoms): 674 to 2,609 s each on 16 vCPUs (AMD EPYC, Intel Xeon)."]}